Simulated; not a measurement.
{"formula": "Cs2TaI4Br2", "space_group": "C2/m", "property": "orbital make-up of the electronic states", "method": {"name": "r²SCAN+rVV10, with Löwdin's projections of the states", "program": "our DFT code", "known_error": "In our tests on 61 crystals, our DFT code and VASP agreed within 0.05 eV on a centre and 1 point on a share nine times in ten, but another choice of orbitals often changes a share by 10 to 60% of itself, and typically moves a centre by 0.1 eV, or by 0.3 for an early metal's d and 0.7 for a metal's p."}, "notes": ["Our DFT code projects the states on free atoms' orbitals, made orthogonal by Löwdin's method, and our own script averages over energy, so counts and shares are approximate.", "A shell's centre is the mean energy of the middle 80% of its filled states, over all its element's atoms, and its marks are the means around their 10% and 90% points. Its count includes its share of the bonds, so a formally empty shell has one too.", "Energies are from the valence-band top, and states are counted down to −17 eV. A shell may have gaps between its marks, so its centre is a mean and needn't be a level. Weight in a distant band can pull a mark far out, and the centre too.", "The shares of the highest filled and the lowest empty state are means over any states that are degenerate with them. Those within 0.3 eV can differ, since a flatter band nearby can outweigh that state.", "The rest of the states lies in shells that aren't named, such as most elements' outer s, or in no orbital, as between the atoms. Most metals' empty p shells aren't projected on, so their neighbours' counts and shares take in part of that weight.", "The empty d shell of Cs isn't projected on, so the other atoms' shares take in part of that weight.", "These states are calculated without spin–orbit coupling, which would split Br 4p, Cs 5p, I 5p and Ta 5d.", "The remaining notes are on the crystal's structure and ground state.", "Without a U, the gap in r²SCAN+rVV10 of a compound with moments on an open d shell can be several times too narrow.", "The magnetic orders were compared without spin–orbit coupling, which is strong on Ta, and can change which is lowest.", "r²SCAN+rVV10 can choose the wrong magnetic order, or give one to a crystal that really has none."], "structure": {"cell": {"a": 10.467, "b": 11.713, "c": 7.821, "beta": 131.76}, "sites": [["Cs", "4g", 0, 0.2649, 0], ["Ta", "2c", 0, 0, 0.5], ["I", "4h", 0, 0.2415, 0.5], ["I", "4i", 0.2198, 0, 0.9832], ["Br", "4i", 0.2558, 0, 0.5315]], "relaxed_in": "r²SCAN+rVV10", "starting_structure": "a calculated one, made by putting other elements into a structure from the Materials Project or the Crystallography Open Database and relaxing it with the learned potential PET-OMat"}, "values": {"filled_shells": {"Cs 5p": {"electrons_per_atom": 6.0, "centre_eV": -8.53, "lower_mark_eV": -8.6, "upper_mark_eV": -8.5}, "Ta 5d": {"electrons_per_atom": 3.6, "centre_eV": null, "lower_mark_eV": null, "upper_mark_eV": -0.1}, "I 5p": {"electrons_per_atom": 5.4, "centre_eV": -2.61, "lower_mark_eV": -4.2, "upper_mark_eV": -1.6}, "Br 4p": {"electrons_per_atom": 5.4, "centre_eV": -3.69, "lower_mark_eV": -5.1, "upper_mark_eV": -2.0}}, "shares_within_0.3_eV_of_the_valence_band_top_percent": {"Ta 5d": 68, "I 5p": 28, "the rest": 4}, "shares_within_0.3_eV_of_the_conduction_band_bottom_percent": {"Ta 5d": 75, "Br 4p": 13, "I 5p": 7, "the rest": 5}, "shares_of_the_highest_filled_state_percent": {"Ta 5d": 66, "I 5p": 32, "the rest": 2}, "shares_of_the_lowest_empty_state_percent": {"Ta 5d": 77, "Br 4p": 13, "I 5p": 4, "the rest": 6}}, "ground_state": {"method": "r²SCAN+rVV10", "program": "our DFT code", "energy_above_hull_meV_per_atom": 0, "magnetic_order": "antiferromagnetic"}, "notes_on_the_results": {"notes": ["Part of Ta 5d lies far down, among the s bands, which pull its lower mark down to −8.3 eV, and can pull its centre too, which comes out at −3.45 eV, so neither is given as a value.", "The highest energy at which Cs 5p holds most of the states is −8.46 eV, and the next band begins 2.55 eV above that."]}, "run_times": {"this_property": ["Our DFT code, r²SCAN+rVV10 single point with density of states (18 atoms, 48 k-points, 245-point k-mesh for the density of states, spin-polarised): 71 s on 16 vCPUs (AMD EPYC)."]}}